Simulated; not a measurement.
{"formula": "Bi2P4O13", "space_group": "C2/c", "property": "relaxed structure and formation energy", "method": {"name": "r²SCAN", "program": "dft", "known_error": "On oxides and halides in our tests, it missed measured formation enthalpies by 0.07 eV per atom and volumes by 1% on average. Its competing phases and elements may have used any of our builds. Put on one zero, their energies agreed within 0.13 meV per atom in nine of ten, but about one magnetic run in fifty ended in another state."}, "notes": ["A learned potential took the relaxation's first steps, and DFT finished it. No distortion of lower symmetry was looked for, except any that an order of spins or orbitals brings, so the crystal may be unstable against one.", "The values with spin–orbit coupling rest on a further run, with no atom moved. All the others leave it out. In our tests on four compounds of Pb, formation energies lay 0.12 eV per atom below measured enthalpies on average without the coupling, and 0.03 below with it.", "The hull is built from a list of measured and predicted phases of these elements, in the same method. Most of those were relaxed by a learned potential and then loosely by DFT, which in a few left the potential's cell as it was.", "Without spin–orbit coupling, which lowers free atoms of Tl, Pb, Bi and Po, the cohesive energy is too high.", "A label such as P1 counts that element's sites, in the structure's order.", "The formation energy is relative to rhombohedral Bi, black P (measured enthalpies usually start from red P or else from white P, which lies higher) and O₂ molecules.", "Our list of phases has no other structure of this formula, so none was compared.", "With spin–orbit coupling a gap in r²SCAN is usually too narrow, so it needn't be nearer the real one than the gap without."], "values": {"formation_energy_eV_per_atom": -2.153, "energy_above_hull_meV_per_atom": 0, "cohesive_energy_eV_per_atom": 5.05, "band_gap_eV": 5.37, "gap_is_direct": false, "least_direct_gap_eV": 5.42, "density_g_per_cm3": 4.7, "volume_Å3_per_atom": 13.94, "magnetic_order": "none", "formation_energy_with_spin_orbit_eV_per_atom": -2.092, "band_gap_with_spin_orbit_eV": 4.37, "least_direct_gap_with_spin_orbit_eV": 4.45, "dimensions_of_bonding": 3, "is_polar": false, "nearest_neighbours_Å": {"P–O": 1.49, "Bi–O": 2.21}, "neighbours": {"Bi": "8 O (4 at 2.21 to 2.37 and 4 at 2.65 to 2.80 Å)", "P1 and P2": "4 O at 1.49 to 1.60 Å", "O1 and O3": "2 P at 1.58 to 1.60 Å (134 to 139° apart)", "O2": "1 P at 1.49 Å and 2 Bi at 2.76 and 2.80 Å", "O4 and O5": "1 P at 1.50 to 1.51 Å and 1 Bi at 2.21 to 2.22 Å (P–O–Bi 143 to 149°)", "O6 and O7": "1 P at 1.52 Å and 2 Bi (1 at 2.32 to 2.37 and 1 at 2.65 to 2.66 Å)"}, "lowest_mixture_of_other_formulas": [{"formula": "BiP3O9", "space_group": "P2_1/c", "share_of_atoms": 0.684, "formation_energy_eV_per_atom": -2.166, "structure_is_from": "the Materials Project"}, {"formula": "BiPO4", "space_group": "P2_1/c", "share_of_atoms": 0.316, "formation_energy_eV_per_atom": -2.089, "structure_is_from": "the Materials Project"}], "energy_above_that_mixture_meV_per_atom": -12}, "measured": ["Measured at an unlisted temperature: a = 11.977 Å, b = 6.878 Å, c = 13.285 Å and β = 106.50° (Bagieu-Beucher and Averbuch-Pouchot, Zeitschrift für Kristallographie 180, 165, 1987; COD 1008371). The relaxed volume is 1.0% larger. In the measured cell, the relaxed fractional coordinates put every atom within 0.05 Å of its measured place.", "Measured: volume 13.81 Å³/atom (diffraction)."], "structure": {"cell": {"a": 12.035, "b": 6.906, "c": 13.291, "beta": 106.4}, "sites": [["Bi", "8f", 0.1963, -0.0003, 0.0597], ["P", "8f", 0.0105, 0.3569, 0.3632], ["P", "8f", 0.2303, 0.4942, 0.1592], ["O", "4e", 0, 0.267, 0.25], ["O", "8f", 0.0018, 0.1941, 0.4343], ["O", "8f", 0.0966, 0.4994, 0.1569], ["O", "8f", 0.112, 0.4926, 0.3935], ["O", "8f", 0.1999, 0.0061, 0.7272], ["O", "8f", 0.2476, 0.1802, 0.9025], ["O", "8f", 0.249, 0.3276, 0.5988]], "relaxed_in": "r²SCAN", "before_relaxation": {"source": "a measured one from the Crystallography Open Database", "space_group": "C2/c", "cell": {"a": 11.977, "b": 6.878, "c": 13.285, "beta": 106.5}, "sites": [["Bi", "8f", 0.1968, 0.0004, 0.0615], ["P", "8f", 0.0102, 0.3581, 0.3628], ["P", "8f", 0.2305, 0.4953, 0.1594], ["O", "4e", 0, 0.269, 0.25], ["O", "8f", 0.0033, 0.194, 0.4339], ["O", "8f", 0.0959, 0.498, 0.1531], ["O", "8f", 0.1135, 0.493, 0.394], ["O", "8f", 0.2003, 0.007, 0.7261], ["O", "8f", 0.2463, 0.18, 0.9021], ["O", "8f", 0.2499, 0.327, 0.5983]]}}, "notes_on_the_results": {"notes": ["Through its 8 O, Bi shares edges with 3 Bi and 1 P, and corners with 6 P. Through its 4 O, P1 shares corners with 3 Bi and 2 P (P–O–P 134 to 139°). Through its 4 O, P2 shares an edge with 1 Bi, and corners with 3 Bi and 1 P (P–O–P 139°).", "The relaxed crystal is itself among the listed phases, one from the Materials Project, and the Materials Project or the COD lists a sample in its space group.", "No moments survive from a start with parallel spins.", "The band gap is indirect, from Γ to a point near k = (0, 0.6, 0). The least direct gap lies at Γ. Here k is in the reciprocal axes of the conventional cell.", "Without spin–orbit coupling, a wide gap in r²SCAN of an oxide of Bi is typically within about 10% of the measured edge of absorption."]}, "run_times": {"relaxation_and_ground_state": ["The learned potential PET-MAD, first guess at the structure, which DFT may not use (38 atoms): 13 s on 4 vCPUs (Intel Xeon).", "r²SCAN single point (38 atoms, 24 k-points, spin-polarised): 18 s on 16 vCPUs (Intel Xeon).", "r²SCAN single point (38 atoms, 15 k-points): 15 s on 4 vCPUs (AMD EPYC).", "r²SCAN relaxation, 2 runs (38 atoms): 16 s (72 k-points, 2 steps) and 21 s (24 k-points, 9 steps) on 16 vCPUs (AMD EPYC).", "r²SCAN single point with band energies, 3 runs (38 atoms, 24 k-points): from 14 s (bands at 17 k-points) to 19 s (bands at 40 k-points) on 16 vCPUs (AMD EPYC), summing to 52 s.", "r²SCAN+SOC single point with band energies, 2 runs (38 atoms, 15 k-points): 24 s (bands at 11 k-points) and 28 s (with a search for the band edges over many further k-points) on 16 vCPUs (AMD EPYC).", "Together these used 44 vCPU-minutes."]}}